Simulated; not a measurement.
{"formula": "Y2Ni15Zn2", "space_group": "R-3m", "property": "relaxed structure and formation energy", "method": {"name": "r²SCAN", "program": "dft", "known_error": "On magnetic metals in our tests, it missed measured formation enthalpies by 0.08 eV per atom and volumes by 2% on average. Its competing phases and elements may have used any of our builds. Put on one zero, their energies agreed within 0.13 meV per atom in nine of ten, but about one magnetic run in fifty ended in another state."}, "notes": ["A learned potential took the relaxation's first steps, and DFT finished it. No distortion of lower symmetry was looked for, except any that an order of spins or orbitals brings, so the crystal may be unstable against one.", "The hull is built from a list of measured and predicted phases of these elements, in the same method. Most of those were relaxed by a learned potential and then loosely by DFT, which in a few left the potential's cell as it was.", "In our tests the cohesive energies of 22 transition metals missed by 0.4 eV per atom on average, and a compound carries its elements' errors in proportion.", "The states at the Fermi level are averaged over about 0.1 eV.", "A label such as Ni1 counts that element's sites, in the structure's order.", "The formation energy is relative to hcp Y (ferromagnetic in r²SCAN, unlike the real metal; the moments lower that metal by about 40 meV per Y atom), ferromagnetic fcc Ni and hcp Zn.", "Our list of phases has no other structure of this formula, so none was compared."], "caution": "Some of these results are doubtful; see the notes after them.", "structure": {"cell": {"a": 8.253, "c": 12.056}, "sites": [["Y", "6c", 0, 0, 0.3467], ["Ni", "9d", 0.5, 0, 0.5], ["Ni", "18f", 0.297, 0, 0], ["Ni", "18h", 0.1661, 0.8339, 0.1782], ["Zn", "6c", 0, 0, 0.0997]], "relaxed_in": "r²SCAN", "before_relaxation": {"source": "a calculated one from the Alexandria database", "space_group": "R-3m", "cell": {"a": 8.331, "c": 12.208}, "sites": [["Y", "6c", 0, 0, 0.3464], ["Ni", "9d", 0.5, 0, 0.5], ["Ni", "18f", 0.2981, 0, 0], ["Ni", "18h", 0.1666, 0.8334, 0.1786], ["Zn", "6c", 0, 0, 0.0999]]}}, "values": {"formation_energy_eV_per_atom": -0.212, "energy_above_hull_meV_per_atom": 26, "cohesive_energy_eV_per_atom": 4.47, "band_gap_eV": 0.0, "states_at_fermi_level_per_eV_per_atom": 0.83, "unenhanced_sommerfeld_coefficient_mJ_per_K2_per_mol_of_atoms": 1.96, "density_g_per_cm3": 8.33, "volume_Å3_per_atom": 12.48, "magnetic_order": "ferromagnetic", "kind_of_order_is_decided_in_this_method": true, "net_moment_μB_per_formula_unit": 5.69, "dimensions_of_bonding": 3, "is_polar": false, "nearest_neighbours_Å": {"Ni–Ni": 2.37, "Zn–Zn": 2.4, "Y–Ni": 2.92}, "neighbours": {"Y": "18 Ni at 2.92 to 3.22 Å, 1 Zn at 2.98 Å and 1 Y at 3.70 Å", "Ni1": "8 Ni (4 at 2.37 and 4 at 2.38 Å), 2 Zn at 2.52 Å and 2 Y at 3.22 Å [icosahedron]", "Ni2": "8 Ni at 2.37 to 2.51 Å, 2 Zn at 2.73 Å and 2 Y at 2.92 Å", "Ni3": "8 Ni at 2.38 to 2.51 Å, 1 Zn at 2.56 Å and 3 Y (1 at 2.94, 1 at 3.11 and 1 at 3.12 Å) [distorted icosahedron]", "Zn": "1 Zn at 2.40 Å, 12 Ni (3 at 2.52, 3 at 2.56 and 6 at 2.73 Å) and 1 Y at 2.98 Å"}, "lowest_mixture_of_other_formulas": [{"formula": "YNi5", "space_group": "P6/mmm", "share_of_atoms": 0.632, "formation_energy_eV_per_atom": -0.292, "structure_is_from": "the Materials Project"}, {"formula": "NiZn", "space_group": "P4/mmm", "share_of_atoms": 0.21, "formation_energy_eV_per_atom": -0.254, "structure_is_from": "the Materials Project"}, {"formula": "Ni", "share_of_atoms": 0.158}], "energy_above_that_mixture_meV_per_atom": 26}, "notes_on_the_results": {"notes": ["The relaxed crystal is itself among the listed phases, one from Alexandria.", "DFT often gives a metal weak moments that the real one lacks, so this one's may not be real."]}, "run_times": {"relaxation_and_ground_state": ["The learned potential PET-OMat, first guess at the structure, which DFT may not use (19 atoms): 10 s on 4 vCPUs (AMD EPYC).", "r²SCAN single point, 2 runs (19 atoms): 12 s (200 k-points, light settings) and 37 s (50 k-points, spin-polarised) on 4 vCPUs.", "r²SCAN single point, 11 runs (spin-polarised): from 11 s (19 atoms, 200 k-points, light settings) to 2.1 min (38 atoms, 200 k-points) on 16 vCPUs, summing to 7.8 min.", "r²SCAN relaxation, 2 runs (spin-polarised): 19 s (19 atoms, 175 k-points, 5 steps) and 2.0 min (38 atoms, 108 k-points, 4 steps) on 16 vCPUs (AMD EPYC).", "r²SCAN single point (38 atoms, 100 k-points, spin-polarised, light settings): 2.0 min on 16 vCPUs (AMD EPYC).", "r²SCAN single point (38 atoms, 100 k-points, spin-polarised, light settings): 19 min on 32 vCPUs (Intel Xeon).", "r²SCAN single point with band energies (19 atoms, 400 k-points, bands at 110 k-points, spin-polarised): 48 s on 16 vCPUs (AMD EPYC).", "Together these used 13 vCPU-hours."]}}